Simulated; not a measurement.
{"formula": "LaFeNi2", "space_group": "P6_3/mmc", "property": "magnetic ground state among collinear orders", "method": {"name": "r²SCAN", "program": "dft", "known_error": "On metals of V to Ni other than oxides and halides in our tests, it told rightly whether a magnet has a net moment or is an antiferromagnet in 82 of 96, made strong magnets' net moments 14% too large on average, and gave moments to 13 of 22 that have no magnetic order. Its competing phases and elements may have used any of our builds. Put on one zero, their energies agreed within 0.13 meV per atom in nine of ten, but about one magnetic run in fifty ended in another state."}, "notes": ["The moments are spins alone, and a site's is that within a sphere whose radius is about 0.4 of its atom's shortest bond.", "r²SCAN puts the magnetic metals Cr, Fe and Co too low in energy beside many of their compounds, so one that has been made can seem unstable, most of all where that element is among its competing phases.", "Plain r²SCAN's moments in the antiferromagnetic metals that we tested were about right where the measured ones are large, but 1 to 2 μB too high where those are about 2 μB or less. Plain r²SCAN also gives moments, small or large, to many metals that have no magnetic order."], "caution": "Some of these results are doubtful; see the notes after them.", "structure": {"cell": {"a": 4.11, "c": 9.78}, "sites": [["La", "2c", "1/3", "2/3", 0.25], ["Fe", "2a", 0, 0, 0], ["Ni", "4f", "1/3", "2/3", 0.5387]], "relaxed_in": "r²SCAN", "starting_structure": "a calculated one from the Alexandria database"}, "values": {"magnetic_order": "antiferromagnetic", "kind_of_order_is_decided_in_this_method": true, "net_moment_μB_per_formula_unit": 0.0, "site_moments_μB": {"Fe": [2.87, -2.87], "Ni": [0.42, -0.42]}, "list_of_orders": [{"order": "the ground state's order (spins opposed in none of the Fe–Fe pairs at 4.12 Å and all at 4.86 Å)", "energy_meV_per_magnetic_atom": -38}, {"order": "spins opposed in none of the Fe–Fe pairs at 4.12 Å and half at 4.86 Å", "energy_meV_per_magnetic_atom": -20}, {"order": "parallel spins", "energy_meV_per_magnetic_atom": 0}, {"order": "spins opposed in 2/3 of the Fe–Fe pairs at 4.12 Å and none at 4.86 Å", "energy_meV_per_magnetic_atom": 60}]}, "ground_state": {"method": "r²SCAN", "program": "dft", "energy_above_hull_meV_per_atom": 43}, "notes_on_the_results": {"notes": ["By their coarse meshes of k-points, the list's energies can be several meV off.", "Spins are parallel out to 4.11 Å, and opposed in all of the Fe–Fe pairs at 4.89 Å and in all at 6.39 Å. The spins form alternating (001) layers, 4.9 Å apart.", "This is the lowest state found from ten collinear starts. The list's distances and energies, per Fe, are from rougher runs with fewer k-points, on the structure relaxed from parallel spins. With the two compared states relaxed and with the full k-points, this state lies 42 meV per Fe below parallel spins. The list leaves out further states, from +67 up."]}}